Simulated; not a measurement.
{"formula": "ScAuSn", "space_group": "F-43m", "property": "phonon spectrum", "method": {"name": "harmonic phonons by finite displacements in r²SCAN", "program": "The DFT code for the forces and phonopy 4.13 for the interpolation, with our own scripts for the force constants and sums", "known_error": "In our tests of r²SCAN on insulators without moments, the highest optical frequency at Γ, without any longitudinal shift, was typically 1.3% from the measured one (91 crystals) and the entropy at 298 K 1.2% (62), with nine in ten within about 6 and 4%, but one soft polar mode was 30% too low."}, "notes": ["The force constants are from frozen waves at 6 distinct wavevectors, on a superlattice that is at least 12 Å across.", "The sums over the modes are given whether or not the crystal survives to each temperature, and leave out anharmonicity and thermal expansion.", "An instability between the calculated wavevectors could be missed, as could a weak one to a uniform strain.", "The Debye temperature is that of a Debye spectrum with the same mean frequency, and can lie far from the usual one, which rests on the sound waves.", "The dispersion's lines are in the reciprocal axes of the conventional cell, and run from Γ up to the wave that doubles the primitive cell. A point with * is interpolated, which is least sure for the lowest branches, and can make a real mode imaginary. Without the LO–TO splitting, its longitudinal modes may be too low at ζ = 0, and any interpolated point is less sure.", "The values leave out spin–orbit coupling.", "The remaining notes are on the crystal's structure and ground state.", "In an intermetallic compound, boride, carbide or silicide of a transition metal, the gap in r²SCAN can be too wide as well as too narrow.", "With spin–orbit coupling a gap in r²SCAN is usually too narrow, so it needn't be nearer the real one than the gap without."], "caution": "Some of these results are doubtful; see the notes after them.", "values": {"has_imaginary_modes": false, "highest_frequency_cm-1": 245, "optical_frequencies_at_gamma_cm-1": [150, 150, 150, 207, 207, 207], "frequencies_at_zone_boundary_cm-1": {"L": [64, 64, 100, 148, 148, 149, 206, 206, 245], "X": [80, 80, 110, 122, 132, 132, 228, 228, 230]}, "dispersion_cm-1": {"(ζ, 0, 0)": {"ζ = 0": [0, 0, 0, 150, 150, 150, 207, 207, 207], "ζ = 1/4*": [32, 32, 51, 148, 148, 151, 206, 212, 212], "ζ = 1/2": [57, 57, 88, 142, 142, 144, 212, 221, 221], "ζ = 3/4*": [74, 74, 106, 129, 135, 135, 224, 226, 226], "ζ = 1": [80, 80, 110, 122, 132, 132, 228, 228, 230]}, "(ζ, ζ, 0)": {"ζ = 0": [0, 0, 0, 150, 150, 150, 207, 207, 207], "ζ = 1/4*": [37, 44, 71, 144, 148, 152, 203, 215, 218], "ζ = 1/2": [64, 76, 97, 129, 148, 153, 203, 222, 233], "ζ = 3/4*": [78, 88, 98, 120, 137, 148, 218, 223, 236], "ζ = 1": [80, 80, 110, 122, 132, 132, 228, 228, 230]}, "(ζ, ζ, ζ)": {"ζ = 0": [0, 0, 0, 150, 150, 150, 207, 207, 207], "ζ = 1/8*": [25, 25, 48, 147, 150, 150, 207, 207, 213], "ζ = 1/4*": [45, 45, 84, 143, 150, 150, 207, 207, 227], "ζ = 3/8*": [59, 59, 99, 146, 149, 149, 206, 206, 240], "ζ = 1/2": [64, 64, 100, 148, 148, 149, 206, 206, 245]}}, "density_of_states": {"bin_width_cm-1": 20, "percent_of_modes": [0, 1, 4, 14, 12, 3, 13, 20, 0, 0, 16, 16, 1]}, "mean_frequency_cm-1": 146, "mean_frequency_by_element_cm-1": {"Sc": 207, "Au": 99, "Sn": 133}, "debye_temperature_of_the_mean_frequency_K": 281, "widest_gap_cm-1": 46, "branch_groups": [{"branches": 3, "range_cm-1": [0, 110], "kinetic_energy_percent": {"Au": 76, "Sn": 20}}, {"branches": 3, "range_cm-1": [117, 155], "kinetic_energy_percent": {"Sn": 73, "Au": 18}}, {"branches": 3, "range_cm-1": [201, 245], "kinetic_energy_percent": {"Sc": 87}}], "zero_point_energy_meV_per_atom": 27.2, "vibrational_free_energy_meV_per_atom": {"50 K": 27, "100 K": 22, "200 K": 0, "298 K": -33, "600 K": -177, "1000 K": -428}, "vibrational_entropy_J_per_K_mol_atoms": {"50 K": 4.4, "100 K": 13.4, "200 K": 27.4, "298 K": 36.7, "600 K": 53.7, "1000 K": 66.4}, "isochoric_heat_capacity_J_per_K_mol_atoms": {"50 K": 8.6, "100 K": 17.3, "200 K": 22.5, "298 K": 23.8, "600 K": 24.6, "1000 K": 24.8}, "isochoric_specific_heat_at_298_K_J_per_g_K": 0.198, "mean_on_site_force_constant_N_per_m": {"Sc": 117, "Au": 135, "Sn": 134}, "rms_displacement_along_one_axis_at_298_K_Å": {"Sc": 0.079, "Au": 0.078, "Sn": 0.076}, "rms_displacement_along_one_axis_at_0_K_Å": {"Sc": 0.045, "Au": 0.032, "Sn": 0.035}}, "structure": {"cell": {"a": 6.464}, "sites": [["Sc", "4a", 0, 0, 0], ["Au", "4c", 0.25, 0.25, 0.25], ["Sn", "4b", 0.5, 0.5, 0.5]], "relaxed_in": "r²SCAN", "starting_structure": "a measured one from the Crystallography Open Database"}, "ground_state": {"method": "r²SCAN", "program": "dft", "energy_above_hull_meV_per_atom": 0, "magnetic_order": "none"}, "notes_on_the_results": {"notes": ["With so small a gap the electrons are smeared by 0.15 eV, as a metal's are, which can put some of them across it.", "The band gap in r²SCAN is too small for Born charges, so the LO–TO splitting is left out near Γ, and the top of each band of modes may be too low. So may the highest frequency, and any gap between the bands may be too wide or not be real.", "The zone's boundary is listed only where a wave doubles the cell. The softest mode there has 72% of its kinetic energy on Au and 22% on Sn, and moves the atoms mostly across the wavevector. Au moves furthest."]}, "run_times": {"this_property": ["r²SCAN single point (3 atoms, 3,456 k-points): 13 s on 4 vCPUs (AMD EPYC).", "r²SCAN single point, 14 runs: from 27 s (3 atoms, 3,456 k-points) to 2.2 min (12 atoms, 864 k-points) on 16 vCPUs (AMD EPYC), summing to 17 min.", "phonopy, phonon spectrum and thermal properties from given force constants (3 atoms): 2 s on 4 vCPUs (AMD EPYC).", "phonopy, phonon density of states from given force constants (3 atoms): 2 s on 4 vCPUs (AMD EPYC).", "phonopy, phonon dispersion from given force constants (3 atoms): 2 s on 4 vCPUs (AMD EPYC).", "Together these used 4.6 vCPU-hours."]}}